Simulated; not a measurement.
{"material": "HfO2 with Sc on 6.25% of the cation sites and compensating vacancies on 1.56% of the O sites, as a (001) film at 0% biaxial strain", "series": ["Fluorite oxides with 2 Sc on cation sites and 1 anion vacancy, in a cell of 32 formula units, as a (001) film at 0% strain: the host changes", "HfO2 with 2 X on cation sites and 1 anion vacancy, in a cell of 32 formula units, as a (001) film at 0% strain: the element X changes", "HfO2 with 2n Sc on cation sites and n anion vacancies, in a cell of 32 formula units, as a (001) film at 0% strain: the number n changes", "HfO2 with 2 Sc on cation sites and 1 anion vacancy, in a cell of 32 formula units, as a (001) film: the strain changes"], "method": "Plane-wave PAW DFT in our DFT code, with static nuclei, in a neutral periodic cell of 32 formula units, Hf30Sc2O63. Structures were searched with the learned potential PET-MAD, which also proposed the steps, and relaxed on r²SCAN+rVV10's forces at the k-point (¼, ¼, ¼). Values in r²SCAN, PBEsol and LDA are each relaxed again in that functional, on its own lattice, and HSE06's are single points on the r²SCAN+rVV10 structures. Energies, gaps and charges are taken on four k-points that include Γ, after a search for lower electronic states, which also tries spin in the main method, and in the others if the gap is narrow. A gap is between the last filled and the first empty level there, a defect's included. The smooth cutoff is centred at 570 eV, or 510 eV in HSE06. The film is a bulk cell with no surfaces, whose plane is held at this strain from the same composition's stress-free polar phase (positive is tensile). It can stretch and shear out of that plane. The polar phase's long axis is a, its polar and spacer layers alternate along b, and its polar axis is c. Space groups are those of the pure oxides. Each phase was tested for a plateau by relaxing its atoms further, towards 0.001 eV/Å, and then its cell if they moved, and any fall of over 0.5 meV per formula unit was kept. The cations are in one fixed quasi-random arrangement. Coordinations are Hoppe's effective ones, with their weighted bond lengths. PET-MAD tried each compensating vacancy or guest anion on each site in turn, separately in each stress-free phase. The search for the tetragonal phase leans against forms in which Hf and Zr lose their eighth bond, and of two searches for a sevenfold phase, one that keeps it whole is preferred to one that half collapses. Each rival phase is clamped to the same plane, in the lowest of the orientations that fit it best. The polar phase has the film's named orientation, and is listed again in its own lowest one, which is the fair match for its rivals. Lattices are in the first one's axes. The orientations that are tried follow the pure phase's shape and symmetry, so with dopants or vacancies an untried one can lie lower. The other methods keep the main one's orientations, which needn't be their lowest, as the functionals differ in how far they favour a denser one. A phase that wasn't found may last in an orientation that fits less well. Two cells' levels are lined up by the mean electrostatic potential at their O atoms. There is no vibrational, surface or interface energy.", "known_errors": ["The checks against measurements give mean differences, for r²SCAN+rVV10 unless another method is named. Our marks were set beforehand. A value's is in brackets, and changes between compositions or stresses have to be within 50% of their size, with 80% going the right way.", "The polar phase's lattice constants, against measured ones of HfO2 with Ce, Y or Zr and of ZrO2: 0.6% off on 16 values (mark 1%). This met our marks.", "The HSE06 gap, against a film of Hf0.5Zr0.5O2: 6% too high on 1 value (mark 10%). This met our marks.", "The tetragonal phase's energy over the monoclinic's at 0 K, against the heats of that change in hot HfO2 and ZrO2: 28% too high on 2 values (mark 30%); the change is 98% off. This missed our marks.", "Whether the dopants with which one lab found a high remanent polarisation (Y, La, Sr, Ba, Nd, Sm and Er) favour polar over monoclinic HfO2, at 6.25%, more than those with a low one (Al, Ga, In, Mg, Co and Ni): 42 of 42 pairs go the right way. This met our marks. The order within either group wasn't tested.", "Which way HfO2's phases move with more Y, Sr, Ba, Mg or Ce, against experiment: 5 of 6 go the right way. This met our marks. The wrong one is Mg's.", "Other dopants weren't checked, nor the effects of vacancies or strain.", "VASP's r²SCAN+rVV10 differs by 6% on 23 energies (of 36 meV per formula unit on average).", "In undoped crystals, on 33 energies (of 47 meV per formula unit on average), the differences from the RPA are 6% for r²SCAN+rVV10, 33% for r²SCAN, 13% for PBEsol, 35% for LDA and 50% for HSE06.", "A doped cell's stress-free phases are searched twice, the second time harder. So a lower form may remain.", "Another quasi-random arrangement of the dopants changed 84 energies between phases by 24% on average, and 28 meV per formula unit at most."], "doubts": ["Some of these results are doubtful; see the notes after them."], "energy_over_the_polar_phase_meV_per_formula_unit": {"monoclinic (P2₁/c)": {"r²SCAN+rVV10": -38.9, "r²SCAN": -52.8, "PBEsol": -53.3, "LDA": -43.6, "HSE06": -57.9, "methods_agree_on_the_sign": "yes"}, "antipolar orthorhombic (Pbca)": {"r²SCAN+rVV10": -14.2, "r²SCAN": -10.8, "PBEsol": -11.7, "LDA": -13.5, "HSE06": -10.5, "methods_agree_on_the_sign": "yes"}, "tetragonal (P4₂/nmc)": {"r²SCAN+rVV10": 56.8, "r²SCAN": 55.8, "PBEsol": 50.5, "LDA": 48.7, "HSE06": 50.2, "methods_agree_on_the_sign": "yes"}, "non-polar orthorhombic (Pbcn)": {"r²SCAN+rVV10": 94.8, "r²SCAN": 54.8, "PBEsol": 88.7, "HSE06": 27.0, "methods_agree_on_the_sign": "yes among these, but there is no value in LDA"}, "best-oriented polar": {"r²SCAN+rVV10": 0.0, "r²SCAN": 0.0, "PBEsol": 0.0, "LDA": 0.0, "HSE06": 0.0, "methods_agree_on_the_sign": "too close to tell"}}, "lowest_of_these": {"r²SCAN+rVV10": "monoclinic", "r²SCAN": "monoclinic", "PBEsol": "monoclinic", "LDA": "monoclinic", "HSE06": "monoclinic"}, "changes": {"from": "HfO2 with Sc on 6.25% of the cation sites and compensating vacancies on 1.56% of the O sites, stress-free", "the monoclinic (P2₁/c) phase's energy over that of the polar phase in the film's named orientation, in meV per formula unit": {"r²SCAN+rVV10": 6.6, "r²SCAN": 9.3, "PBEsol": 7.3, "LDA": 6.1, "HSE06": 12.5, "methods_agree_on_the_sign": "yes"}, "the antipolar orthorhombic (Pbca) phase's energy over that of the polar phase in the film's named orientation, in meV per formula unit": {"r²SCAN+rVV10": 1.5, "r²SCAN": 1.6, "PBEsol": 1.3, "LDA": 1.3, "HSE06": -0.7, "methods_agree_on_the_sign": "too close to tell"}, "the tetragonal (P4₂/nmc) phase's energy over that of the polar phase in the film's named orientation, in meV per formula unit": {"r²SCAN+rVV10": 0.0, "r²SCAN": 3.6, "PBEsol": -3.0, "LDA": 5.2, "HSE06": -5.2, "methods_agree_on_the_sign": "no", "note": "The other case's record lists a doubt on this."}, "the non-polar orthorhombic (Pbcn) phase's energy over that of the polar phase in the film's named orientation, in meV per formula unit": {"r²SCAN+rVV10": 11.4, "r²SCAN": 14.4, "PBEsol": 10.4, "HSE06": 9.4, "methods_agree_on_the_sign": "yes among these, but there is no value in LDA", "note": "The other case's record lists a doubt on this."}, "the polar phase's gap, in eV": {"r²SCAN+rVV10": -0.01, "r²SCAN": 0.0, "PBEsol": 0.0, "LDA": 0.0, "HSE06": 0.0, "methods_agree_on_the_sign": "too close to tell"}, "the polar phase's last filled and first empty levels, in eV": {"HSE06": [0.0, 0.0]}}, "phases": {"polar orthorhombic (Pca2₁)": {"search": "PET-MAD relaxed 17 starts, of which 17 kept this phase, and r²SCAN+rVV10 refined 1.", "r²SCAN+rVV10": {"a_b_c_A": [5.224, 5.019, 5.055], "angles_deg": [89.8, 89.8, 90.0], "volume_per_cation_site_A3": 33.14, "by_element": {"Sc": {"coordination": 6.2, "bond_A": 2.136, "bader_charge_e": 2.12}, "Hf": {"coordination": 6.7, "bond_A": 2.128, "bader_charge_e": 2.73}, "O": {"coordination": 3.4, "bond_A": 2.128, "bader_charge_e": -1.37}}, "mean_anion_shifts_from_fluorite_A": {"tetragonal_along_a": 0.34, "polar_along_c": 0.273, "antipolar_along_c": 0.274}, "mean_stress_in_the_plane_GPa": 0.1, "rms_shift_from_the_pure_phase_A": 0.08}, "r²SCAN": {"a_b_c_A": [5.24, 5.03, 5.07], "angles_deg": [89.8, 89.8, 90.0]}, "PBEsol": {"a_b_c_A": [5.221, 5.017, 5.053], "angles_deg": [89.8, 89.8, 90.0]}, "LDA": {"a_b_c_A": [5.174, 4.977, 5.009], "angles_deg": [89.8, 89.8, 90.0]}, "gap_eV": {"r²SCAN+rVV10": 3.89, "r²SCAN": 3.99, "PBEsol": 3.52, "LDA": 3.46, "HSE06": 5.06}, "lowest_sites_found": [{"what": "anion vacancy", "bonded_sites": ["Hf", "Hf", "Sc"], "nearest_dopant_A": 2.0}]}, "monoclinic (P2₁/c)": {"search": "PET-MAD relaxed 20 starts, of which 20 kept this phase, and r²SCAN+rVV10 refined 4.", "r²SCAN+rVV10": {"a_b_c_A": [5.224, 5.019, 5.25], "angles_deg": [98.7, 90.0, 90.0], "volume_per_cation_site_A3": 34.02, "by_element": {"Sc": {"coordination": 6.1, "bond_A": 2.124, "bader_charge_e": 2.11}, "Hf": {"coordination": 6.7, "bond_A": 2.121, "bader_charge_e": 2.72}, "O": {"coordination": 3.4, "bond_A": 2.122, "bader_charge_e": -1.36}}, "mean_stress_in_the_plane_GPa": -0.8}, "r²SCAN": {"a_b_c_A": [5.24, 5.03, 5.279], "angles_deg": [98.8, 90.0, 90.0]}, "PBEsol": {"a_b_c_A": [5.221, 5.017, 5.262], "angles_deg": [99.0, 90.0, 90.0]}, "LDA": {"a_b_c_A": [5.174, 4.977, 5.214], "angles_deg": [99.0, 90.0, 90.0]}, "gap_eV": {"r²SCAN+rVV10": 4.08, "r²SCAN": 4.16, "PBEsol": 3.69, "LDA": 3.62, "HSE06": 5.26}, "last_filled_and_first_empty_levels'_shifts_from_the_polar_phase_eV": {"HSE06": [-0.07, 0.14]}, "lowest_sites_found": [{"what": "anion vacancy", "bonded_sites": ["Hf", "Hf", "Sc"], "nearest_dopant_A": 2.1}]}, "antipolar orthorhombic (Pbca)": {"search": "PET-MAD relaxed 18 starts, of which 18 kept this phase, and r²SCAN+rVV10 refined 2.", "r²SCAN+rVV10": {"a_b_c_A": [5.224, 5.019, 5.048], "angles_deg": [90.1, 89.9, 90.0], "volume_per_cation_site_A3": 33.09, "by_element": {"Sc": {"coordination": 6.3, "bond_A": 2.143, "bader_charge_e": 2.12}, "Hf": {"coordination": 6.8, "bond_A": 2.133, "bader_charge_e": 2.73}, "O": {"coordination": 3.5, "bond_A": 2.132, "bader_charge_e": -1.37}}, "mean_stress_in_the_plane_GPa": 1.7}, "r²SCAN": {"a_b_c_A": [5.24, 5.03, 5.062], "angles_deg": [90.1, 89.9, 90.0]}, "PBEsol": {"a_b_c_A": [5.221, 5.017, 5.045], "angles_deg": [90.1, 89.8, 90.0]}, "LDA": {"a_b_c_A": [5.174, 4.977, 5.001], "angles_deg": [90.1, 89.8, 90.0]}, "gap_eV": {"r²SCAN+rVV10": 3.95, "r²SCAN": 4.05, "PBEsol": 3.58, "LDA": 3.53, "HSE06": 5.12}, "last_filled_and_first_empty_levels'_shifts_from_the_polar_phase_eV": {"HSE06": [-0.1, -0.04]}, "lowest_sites_found": [{"what": "anion vacancy", "bonded_sites": ["Hf", "Hf", "Sc"], "nearest_dopant_A": 2.0}]}, "tetragonal (P4₂/nmc)": {"search": "PET-MAD relaxed 17 starts, of which 17 kept this phase, and r²SCAN+rVV10 refined 4.", "r²SCAN+rVV10": {"a_b_c_A": [5.224, 5.019, 5.072], "angles_deg": [90.2, 90.3, 90.0], "volume_per_cation_site_A3": 33.24, "by_element": {"Sc": {"coordination": 5.9, "bond_A": 2.133, "bader_charge_e": 2.12}, "Hf": {"coordination": 6.6, "bond_A": 2.131, "bader_charge_e": 2.73}, "O": {"coordination": 3.4, "bond_A": 2.132, "bader_charge_e": -1.37}}, "mean_stress_in_the_plane_GPa": 0.6, "rms_shift_from_the_pure_phase_A": 0.28, "share_of_Hf_and_Zr_with_eight_bonds_of_those_that_vacancies_allow": 0.53}, "r²SCAN": {"a_b_c_A": [5.24, 5.03, 5.089], "angles_deg": [90.2, 90.4, 90.0]}, "PBEsol": {"a_b_c_A": [5.221, 5.017, 5.074], "angles_deg": [90.2, 90.5, 90.0]}, "LDA": {"a_b_c_A": [5.174, 4.977, 5.026], "angles_deg": [90.3, 90.5, 90.0]}, "gap_eV": {"r²SCAN+rVV10": 4.49, "r²SCAN": 4.54, "PBEsol": 4.07, "LDA": 4.06, "HSE06": 5.68}, "last_filled_and_first_empty_levels'_shifts_from_the_polar_phase_eV": {"HSE06": [-0.09, 0.53]}, "lowest_sites_found": [{"what": "anion vacancy", "bonded_sites": ["Hf", "Hf", "Hf", "Sc"], "nearest_dopant_A": 2.1}]}, "non-polar orthorhombic (Pbcn)": {"search": "PET-MAD relaxed 18 starts, of which 17 kept this phase, and r²SCAN+rVV10 refined 2.", "r²SCAN+rVV10": {"a_b_c_A": [5.224, 5.019, 5.575], "angles_deg": [90.2, 91.0, 90.0], "volume_per_cation_site_A3": 36.54, "by_element": {"Sc": {"coordination": 5.4, "bond_A": 2.09, "bader_charge_e": 2.12}, "Hf": {"coordination": 5.8, "bond_A": 2.087, "bader_charge_e": 2.74}, "O": {"coordination": 2.9, "bond_A": 2.089, "bader_charge_e": -1.37}}, "mean_stress_in_the_plane_GPa": 4.1}, "r²SCAN": {"a_b_c_A": [5.24, 5.03, 5.618], "angles_deg": [90.3, 90.5, 90.0]}, "PBEsol": {"a_b_c_A": [5.221, 5.017, 5.584], "angles_deg": [90.3, 91.0, 90.0]}, "gap_eV": {"r²SCAN+rVV10": 4.2, "r²SCAN": 4.23, "PBEsol": 3.91, "HSE06": 5.41}, "last_filled_and_first_empty_levels'_shifts_from_the_polar_phase_eV": {"HSE06": [-0.33, 0.02]}, "lowest_sites_found": [{"what": "anion vacancy", "bonded_sites": ["Hf", "Hf", "Sc"], "nearest_dopant_A": 2.0}]}, "best-oriented polar": {"search": "PET-MAD relaxed 18 starts, of which 18 kept this phase, and r²SCAN+rVV10 refined 2.", "r²SCAN+rVV10": {"a_b_c_A": [5.224, 5.019, 5.055], "angles_deg": [89.8, 89.8, 90.0], "volume_per_cation_site_A3": 33.14, "by_element": {"Sc": {"coordination": 6.2, "bond_A": 2.136, "bader_charge_e": 2.12}, "Hf": {"coordination": 6.7, "bond_A": 2.128, "bader_charge_e": 2.73}, "O": {"coordination": 3.4, "bond_A": 2.128, "bader_charge_e": -1.37}}, "mean_stress_in_the_plane_GPa": 0.1}, "r²SCAN": {"a_b_c_A": [5.24, 5.03, 5.07], "angles_deg": [89.8, 89.8, 90.0]}, "PBEsol": {"a_b_c_A": [5.221, 5.017, 5.053], "angles_deg": [89.8, 89.8, 90.0]}, "LDA": {"a_b_c_A": [5.174, 4.977, 5.009], "angles_deg": [89.8, 89.8, 90.0]}, "gap_eV": {"r²SCAN+rVV10": 3.89, "r²SCAN": 3.99, "PBEsol": 3.52, "LDA": 3.46, "HSE06": 5.06}, "last_filled_and_first_empty_levels'_shifts_from_the_polar_phase_eV": {"HSE06": [0.0, 0.0]}}}, "r²SCAN+rVV10_structure_of_the_polar_phase": {"cell_A": [[10.448, 0.0, 0.0], [0.0, 10.037, 0.0], [0.035, 0.033, 10.111]], "fractional_positions": {"Sc": "0.0154 0.0049 0.0023; 0.2239 0.5290 0.2606", "Hf": "0.0168 0.0095 0.4973; 0.9857 0.2425 0.2459; 0.9825 0.2398 0.7498; 0.0190 0.5085 0.0023; 0.0165 0.5082 0.5016; 0.9826 0.7440 0.2484; 0.9828 0.7417 0.7522; 0.2326 0.0120 0.2497; 0.2306 0.0051 0.7474; 0.2578 0.2315 0.9821; 0.2654 0.2425 0.4999; 0.2335 0.5085 0.7488; 0.2646 0.7420 0.9990; 0.2661 0.7434 0.5017; 0.5159 0.0081 0.0036; 0.5170 0.0051 0.5032; 0.5010 0.2346 0.2594; 0.4851 0.2405 0.7504; 0.5130 0.5087 0.9981; 0.5139 0.5107 0.4976; 0.4816 0.7404 0.2485; 0.4841 0.7405 0.7505; 0.7398 0.0065 0.2499; 0.7344 0.0088 0.7521; 0.7687 0.2405 0.9993; 0.7696 0.2419 0.5010; 0.7325 0.5106 0.2491; 0.7331 0.5086 0.7498; 0.7675 0.7402 0.9976; 0.7670 0.7411 0.5007", "O": "0.1381 0.1496 0.1233; 0.1190 0.1489 0.3730; 0.1318 0.1446 0.6223; 0.1181 0.1442 0.8691; 0.0828 0.4062 0.1773; 0.1828 0.4125 0.4345; 0.0656 0.4103 0.6819; 0.1853 0.4093 0.9299; 0.1269 0.6543 0.1249; 0.1146 0.6506 0.3777; 0.1334 0.6449 0.6260; 0.1170 0.6420 0.8751; 0.0662 0.9154 0.1897; 0.1868 0.9147 0.4319; 0.0658 0.9086 0.6766; 0.1834 0.9080 0.9262; 0.3822 0.1377 0.1264; 0.3712 0.1058 0.3742; 0.3838 0.1063 0.6244; 0.3671 0.0987 0.8735; 0.4266 0.3456 0.4163; 0.3164 0.3381 0.6804; 0.4277 0.3399 0.9314; 0.3785 0.6022 0.1256; 0.3668 0.6114 0.3768; 0.3829 0.6042 0.6254; 0.3664 0.6059 0.8741; 0.3196 0.8475 0.1752; 0.4347 0.8404 0.4306; 0.3178 0.8388 0.6804; 0.4359 0.8387 0.9322; 0.6385 0.1434 0.1281; 0.6229 0.1416 0.3797; 0.6343 0.1454 0.6275; 0.6142 0.1446 0.8786; 0.5560 0.4082 0.1783; 0.6785 0.4057 0.4254; 0.5652 0.4090 0.6768; 0.6807 0.4087 0.9291; 0.6300 0.6444 0.1243; 0.6161 0.6448 0.3741; 0.6319 0.6438 0.6237; 0.6175 0.6448 0.8740; 0.5639 0.9155 0.1852; 0.6854 0.9098 0.4320; 0.5659 0.9103 0.6821; 0.6814 0.9117 0.9339; 0.8844 0.1073 0.1252; 0.8697 0.1060 0.3745; 0.8834 0.1041 0.6239; 0.8637 0.1089 0.8724; 0.8179 0.3431 0.1797; 0.9334 0.3411 0.4284; 0.8167 0.3407 0.6787; 0.9353 0.3400 0.9313; 0.8815 0.6031 0.1250; 0.8650 0.6044 0.3744; 0.8827 0.6056 0.6256; 0.8666 0.6020 0.8749; 0.8145 0.8373 0.1794; 0.9331 0.8401 0.4308; 0.8145 0.8386 0.6823; 0.9314 0.8374 0.9296"}}, "notes_on_the_results": {"doubts": ["The cell that is listed as tetragonal is so only on average. It has distorted with the cell's own period, and only 53% of the Hf and Zr that could have eight bonds keep them. An undistorted tetragonal phase would lie higher.", "In LDA, the Pbcn phase relaxed to a structure nearer to the monoclinic phase. It ended 0.11 Å rms from the pure monoclinic phase, with 0 atoms over 0.7 Å from its sites, and 14% of the way to the tetragonal phase."]}, "run_times": ["one phase's search with PET-MAD, and its r²SCAN+rVV10 relaxations in our DFT code, 5 runs (95 atoms): 493 to 1,087 s each on 4 vCPUs (AMD EPYC).", "one phase's search with PET-MAD, and its r²SCAN+rVV10 relaxations in our DFT code, 5 runs (95 atoms): 920 to 1,996 s each on 8 vCPUs (AMD EPYC).", "tighter r²SCAN+rVV10 relaxations of the phases in our DFT code, 7 runs (95 atoms): 63 to 169 s each on 8 vCPUs (AMD EPYC, Intel Xeon).", "one phase's r²SCAN+rVV10 relaxations in our DFT code as a clamped film, with starts and steps from PET-MAD, 6 runs (95 atoms): 236 to 1,129 s each on 8 vCPUs (AMD EPYC, AMD EPYC 9755, Intel Xeon).", "r²SCAN+rVV10 single points in our DFT code, with a search for lower electronic states and Bader charges (95 atoms): 2,107 s on 8 vCPUs (AMD EPYC).", "the phases, bands and saddle relaxed again in r²SCAN, in our DFT code, with steps from PET-MAD (95 atoms): 3,104 s on 8 vCPUs (Intel Xeon).", "tighter r²SCAN relaxations of the phases in our DFT code (95 atoms): 498 s on 8 vCPUs (Intel Xeon).", "r²SCAN single points in our DFT code, with a search for lower electronic states (95 atoms): 1,287 s on 8 vCPUs (Intel Xeon).", "the phases, bands and saddle relaxed again in PBEsol, in our DFT code, with steps from PET-MAD (95 atoms): 2,338 s on 8 vCPUs (AMD EPYC).", "tighter PBEsol relaxations of the phases in our DFT code (95 atoms): 489 s on 8 vCPUs (Intel Xeon).", "PBEsol single points in our DFT code, with a search for lower electronic states (95 atoms): 199 s on 8 vCPUs (AMD EPYC).", "the phases, bands and saddle relaxed again in LDA, in our DFT code, with steps from PET-MAD (95 atoms): 3,992 s on 8 vCPUs (Intel Xeon).", "tighter LDA relaxations of the phases in our DFT code (95 atoms): 877 s on 8 vCPUs (Intel Xeon).", "LDA single points in our DFT code, with a search for lower electronic states (95 atoms): 178 s on 8 vCPUs (AMD EPYC).", "HSE06 single points in our DFT code, with a search for lower electronic states (95 atoms): 85 s on one H100."]}